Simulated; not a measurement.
{"formula": "C14H9N3O3", "space_group": "P2_1", "property": "effective masses", "method": {"name": "r²SCAN+rVV10 without spin–orbit coupling or phonons, as the bare bands' conductivity masses, averaged over each edge's carriers at 300 K", "program": "The DFT code and BoltzTraP2 26.3.1"}, "notes": ["A carrier's mass is the harmonic mean over directions.", "The distance to the next band is the least at one k-point, among the states within 0.1 eV of the edge.", "A density-of-states mass gives the effective density of states at 300 K, and can lie under the conductivity mass where a band isn't parabolic.", "Values are capped at 50 mₑ. A heavier mass is only rough, and the interpolation's noise can make it far too light.", "Coordinates of k are in the reciprocal axes of the conventional cell.", "The remaining notes are on the crystal's structure and ground state.", "In a crystal of molecules, the gap in r²SCAN+rVV10 was typically 35 to 45% narrower than by G₀W₀ in our tests."], "structure": {"cell": {"a": 5.874, "b": 5.417, "c": 17.93, "beta": 93.38}, "sites": [["C", "2a", 0.0288, -0.0058, 0.4116], ["C", "2a", 0.0514, 0.1642, 0.3555], ["C", "2a", 0.0729, 0.9872, 0.1712], ["C", "2a", 0.0778, 0.1114, 0.8857], ["C", "2a", 0.0884, 0.302, 0.8341], ["C", "2a", 0.1028, 0.6038, 0.0676], ["C", "2a", 0.1209, 0.8404, 0.6602], ["C", "2a", 0.1624, 0.5, 0.5445], ["C", "2a", 0.2529, 0.9698, 0.1247], ["C", "2a", 0.2701, 0.1534, 0.7303], ["C", "2a", 0.2726, 0.782, 0.0729], ["C", "2a", 0.3144, 0.8463, 0.6159], ["C", "2a", 0.3309, 0.6738, 0.5577], ["C", "2a", 0.4628, 0.1657, 0.6858], ["H", "2a", 0.0592, 0.1405, 0.2093], ["H", "2a", 0.1125, 0.4564, 0.027], ["H", "2a", 0.1597, 0.8556, 0.4227], ["H", "2a", 0.2011, 0.1695, 0.3231], ["H", "2a", 0.1747, 0.3685, 0.4994], ["H", "2a", 0.2086, 0.9703, 0.8885], ["H", "2a", 0.4165, 0.7763, 0.0382], ["H", "2a", 0.4034, 0.7999, 0.3009], ["H", "2a", 0.4773, 0.6816, 0.5236], ["O", "2a", 0.27, 0.3164, 0.7881], ["O", "2a", 0.4325, 0.2982, 0.1849], ["O", "2a", 0.4258, 0.6581, 0.9155], ["N", "2a", 0.1022, 1.0006, 0.7181], ["N", "2a", 0.4314, 0.1552, 0.1321], ["N", "2a", 0.4836, 0.0163, 0.6297]], "relaxed_in": "r²SCAN+rVV10", "starting_structure": "a measured one from the Crystallography Open Database"}, "values": {"electron_mass_mₑ": 11, "electron_masses_by_direction_mₑ": {"along a": 5.8, "along b": 8.9, "normal to the ab plane": "over 50"}, "electron_density_of_states_mass_mₑ": 7.4, "effective_density_of_conduction_states_at_300_K_per_cm3": 5e+20, "conduction_bottom_at": "zone-boundary point k = (0.5, 0, 0)", "distance_to_the_next_conduction_band_eV": 0.0, "hole_mass_mₑ": 19, "hole_masses_by_direction_mₑ": {"along b": 9.1, "along a": 20, "normal to the ab plane": "over 50"}, "hole_density_of_states_mass_mₑ": 14, "effective_density_of_valence_states_at_300_K_per_cm3": 1.4e+21, "valence_top_at": "Γ", "distance_to_the_next_valence_band_eV": 0.0}, "ground_state": {"method": "r²SCAN+rVV10", "program": "dft", "energy_above_hull_meV_per_atom": 372, "magnetic_order": "none"}, "notes_on_the_results": {"notes": ["Electrons, whose edge lies at the zone-boundary point k = (0.5, 0, 0): 5.82 mₑ along a, 8.87 along b and 5700 normal to the ab plane, with a harmonic mean of 10.5. Their density-of-states mass, with all bands and valleys, is 7.38 mₑ. At the edge's own wavevector, the next band lies 0.09 eV higher. Among the states within 0.1 eV of the edge, that vertical distance falls to zero.", "Holes, whose edge lies at Γ: 9.13 mₑ along b, 19.6 along a and 2400 normal to the ab plane, with a harmonic mean of 18.6. Their density-of-states mass, with all bands and valleys, is 14.4 mₑ. At the edge's own wavevector, the next band lies 0.10 eV lower. Among the states within 0.1 eV of the edge, that vertical distance falls to zero."], "on_the_method": {"known_error": "We have no test on crystals of molecules or on bands as narrow as its electrons' and holes', whose masses depend strongly on the functional, and whose real carriers often hop as small polarons."}}, "run_times": {"this_property": ["r²SCAN+rVV10 single point with band energies, 4 runs (58 atoms, 18 k-points): from 31 s (bands at 33 k-points) to 3.4 min (bands at 320 k-points) on 16 vCPUs, summing to 7.2 min.", "BoltzTraP2, band interpolation and Boltzmann transport (58 atoms, 8 bands, 202 irreducible k-points): 4 s on 4 vCPUs (AMD EPYC).", "Together these used 1.9 vCPU-hours."]}}